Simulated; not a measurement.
{"formula": "CrNi2Rh5", "space_group": "I4/mmm", "property": "electric field gradients and quadrupole couplings", "method": {"name": "r²SCAN", "program": "our DFT code", "known_error": "In our tests on 74 crystals, none a known magnet or with a U, 83 quadrupole couplings lay typically 10% from the measured ones, but small ones can be far off, and in four salts with nearly degenerate d orbitals Fe's Mössbauer splittings were mostly 1.6 to 3 times too large."}, "notes": ["The gradients are for atoms at rest. Vzz is the tensor's principal value of largest size. A coupling is the size of eQVzz/h, for the isotope's tabulated quadrupole moment Q (Stone, IAEA, INDC(NDS)-0833, 2021). A site's number counts its element's sites in the structure's order.", "The gradient at Ni is less sure than the known error says. In our repeats of gradients over 0.3 × 10²¹ V/m² that passed our other checks, our DFT code's and VASP's sizes differed by over a quarter at 17 of 48 sites of Ni and 12 of 44 of Ir, against 4% of all others.", "The gradients are those of the magnetic state, whose order, uneven filling of the orbitals or slight distortion can give a site a gradient or an asymmetry that the structure's symmetry forbids. Where it makes a site's atoms differ, the largest is given. An NQR line leaves out the hyperfine field of that order, which would split it.", "The remaining notes are on the crystal's structure and ground state.", "r²SCAN puts the magnetic metals Cr, Fe and Co too low in energy beside many of their compounds, so one that has been made can seem unstable, most of all where that element is among its competing phases.", "r²SCAN can give a metal moments that are too large, or that the real one lacks, and can choose the wrong order."], "caution": "Some of these results are doubtful; see the notes after them.", "values": {"sites": {"Cr": {"Vzz_1e21_V_per_m2": -0.44, "asymmetry": 0.0, "Vzz_axis": "along c", "isotope": "53Cr", "quadrupole_coupling_size_MHz": 1.6, "highest_NQR_line_MHz": 0.801}, "Ni": {"Vzz_1e21_V_per_m2": -1.72, "asymmetry": 0.0, "isotope": "61Ni", "quadrupole_coupling_size_MHz": 6.75, "highest_NQR_line_MHz": 3.38}, "Rh1": {"Vzz_1e21_V_per_m2": -2.26, "asymmetry": 0.0}, "Rh2": {"Vzz_1e21_V_per_m2": -1.29, "asymmetry": 1.0}}}, "structure": {"cell": {"a": 3.76, "c": 14.654}, "sites": [["Cr", "2a", 0, 0, 0], ["Ni", "4e", 0, 0, 0.2504], ["Rh", "2b", 0, 0, 0.5], ["Rh", "8g", 0, 0.5, 0.1284]], "relaxed_in": "r²SCAN", "starting_structure": "a calculated one from the Alexandria database"}, "ground_state": {"method": "r²SCAN", "program": "our DFT code", "energy_above_hull_meV_per_atom": 25, "magnetic_order": "ferrimagnetic"}, "notes_on_the_results": {"notes": ["At Cr, a coarser mesh of k-points changes the gradient by 6%.", "By Löwdin's projections, Cr's d orbitals hold 4.90 electrons, and dxy + dx²−y² − (dxz + dyz)/2 − dz² is −0.02, with z along the axis of Vzz. These counts move charge from anions to cations, so they compare only between sites with like neighbours, and to about 0.03 electron. A positive imbalance makes Vzz more positive, but uneven p orbitals, which aren't counted, often outweigh it.", "At Ni, Rh1 and Rh2, a coarser mesh of k-points may change the gradient by up to a quarter, or by 0.04 × 10²¹ V/m² where it is small.", "Where the asymmetry is near 1, Vzz's sign and axis say little."]}, "run_times": {"this_property": ["Our DFT code, r²SCAN single point with electric field gradients, 2 runs (8 atoms, spin-polarised): 50 s (1,728 k-points) and 89 s (3,888 k-points) on 16 vCPUs (AMD EPYC).", "Our DFT code, r²SCAN single point (8 atoms, 1,125 k-points, spin-polarised): 84 s on 4 vCPUs (AMD EPYC).", "Together these used 43 vCPU-minutes."]}}